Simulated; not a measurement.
{"formula": "C17H17NO4Zn", "space_group": "C2", "property": "spin–orbit splittings at the band edges", "method": {"name": "r²SCAN with spin–orbit coupling", "program": "dft", "known_error": "In our tests on 11 semiconductors with no atom heavier than tellurium, r²SCAN's split-off energies were typically 5% under the measured ones (in Carrier and Wei, arXiv:cond-mat/0403409), while its gaps are usually too narrow, and its spin splittings have had only one test against measurement (Sakano et al., arXiv:1205.3005)."}, "notes": ["The bands, and so the gap, were made self-consistent with spin–orbit coupling, with no atom moved.", "Coordinates of k are in the reciprocal axes of the conventional cell.", "The remaining notes are on the crystal's structure and ground state.", "The gap in r²SCAN+rVV10 is typically 20 to 30% too narrow, by our tests."], "structure": {"cell": {"a": 32.761, "b": 6.404, "c": 7.316, "beta": 90.54}, "sites": [["N", "4c", 0.1713, -0.0063, 0.1531], ["H", "4c", -0.0089, 0.7253, 0.2815], ["H", "4c", 0.0201, 0.0431, 0.1388], ["H", "4c", 0.0181, 0.3895, 0.7997], ["H", "4c", 0.0361, 0.064, 0.634], ["H", "4c", 0.038, 0.46, 0.4181], ["H", "4c", 0.072, 0.5922, 0.9595], ["H", "4c", 0.0937, 0.0997, 0.1354], ["H", "4c", 0.1065, 0.9314, 0.6452], ["H", "4c", 0.1123, 0.515, 0.4131], ["H", "4c", 0.1435, 0.4611, 0.9633], ["H", "4c", 0.1456, 0.813, 0.9369], ["H", "4c", 0.1568, 0.1338, 0.1605], ["H", "4c", 0.1623, 0.9002, 0.422], ["H", "4c", 0.17, 0.6964, 0.2669], ["H", "4c", 0.1818, 0.0299, 0.695], ["H", "4c", 0.1941, 0.2114, 0.8677], ["H", "4c", 0.2026, 0.5557, 0.514], ["Zn", "4c", 0.2328, 0.0557, 0.2352], ["C", "4c", 0.0239, 0.7485, 0.279], ["C", "4c", 0.0401, 0.927, 0.1997], ["C", "4c", 0.0494, 0.3346, 0.7994], ["C", "4c", 0.0501, 0.6005, 0.3557], ["C", "4c", 0.0593, 0.1509, 0.7083], ["C", "4c", 0.0821, 0.9585, 0.198], ["C", "4c", 0.0796, 0.4479, 0.8897], ["C", "4c", 0.0921, 0.6313, 0.3529], ["C", "4c", 0.0992, 0.0775, 0.7128], ["C", "4c", 0.1085, 0.8112, 0.2742], ["C", "4c", 0.1196, 0.3744, 0.8926], ["C", "4c", 0.1297, 0.187, 0.8067], ["C", "4c", 0.1541, 0.8453, 0.2847], ["C", "4c", 0.1716, 0.0945, 0.8252], ["C", "4c", 0.1718, 0.9145, 0.9654], ["C", "4c", 0.2106, 0.7873, 0.9394], ["C", "4c", 0.2212, 0.4267, 0.4618], ["O", "4c", 0.207, 0.3258, 0.3283], ["O", "4c", 0.2103, 0.6599, 0.8086], ["O", "4c", 0.2409, 0.8207, 0.0415], ["O", "4c", 0.2451, 0.8898, 0.4597]], "relaxed_in": "r²SCAN+rVV10", "starting_structure": "a measured one from the Crystallography Open Database"}, "values": {"r²SCAN_gap_without_the_coupling_eV": 3.95, "r²SCAN_gap_with_the_coupling_eV": 3.94, "valence_top_at": "zone-boundary point k = (1, 0, 0)", "conduction_bottom_at": "zone-boundary point k = (1, 0, 0)", "valence_spin_splitting_meV": 0, "valence_spin_splitting_coefficient_α_eV_Å": "under 0.05", "conduction_spin_splitting_meV": 0, "conduction_spin_splitting_coefficient_α_eV_Å": "under 0.05"}, "ground_state": {"method": "r²SCAN+rVV10", "program": "dft", "energy_above_hull_meV_per_atom": 150, "magnetic_order": "none"}, "notes_on_the_results": {"notes": ["Without the coupling, neither edge is a threefold level that lies clear of the other bands, so no split-off energy is given.", "Spins at the valence edge: the band's two branches lie within 1 meV of each other. Near Γ they have no splitting that is linear in k, or one with a coefficient under 0.05 eV Å. The fit gives about 0.006, which is too small to be resolved here.", "Spins at the conduction edge: the band's two branches lie within 1 meV of each other. Near the zone-boundary point k = (1, 0, 0) they have no splitting that is linear in k, or one with a coefficient under 0.05 eV Å.", "The remaining notes are on the crystal's structure and ground state.", "Its volume ends 6% smaller than in the measured structure from which it began. The calculation leaves out thermal and zero-point expansion."]}, "run_times": {"this_property": ["r²SCAN single point, 2 runs (80 atoms): 13 s (20 k-points) and 25 s (60 k-points) on 16 vCPUs (AMD EPYC).", "r²SCAN single point with band energies, 2 runs (80 atoms, 20 k-points): 18 s (bands at 10 k-points) and 29 s (bands at 37 k-points) on 16 vCPUs (AMD EPYC).", "r²SCAN+SOC single point with band energies (80 atoms, 20 k-points, with a search for the band edges over many further k-points): 3.3 min on 16 vCPUs (AMD EPYC).", "Together these used 76 vCPU-minutes."]}}